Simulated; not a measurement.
{"formula": "Sc2SeS2", "space_group": "Immm", "property": "point defect", "of": {"defect": "F on Se's site"}, "method": {"name": "r²SCAN supercell at one k-point, searched from several starting structures in PBEsol, corrected for its size, and set against HSE06's band edges", "program": "VASP 6.6.1, with our DFT code for the band edges and the permittivity, and pydefect 0.10.1 for the correction", "known_error": "Twenty donors' levels were 0.15 eV from measured ones on average, but the seven deeper than 0.1 eV were 0.4 off and the worst 1.4; formation energies were 0.5 eV off for Schottky and Frenkel pairs, nearly all in halides, and a like calculation of neutral oxygen vacancies was 0.8 eV off."}, "notes": ["Charges from +1 to −1 were calculated, in a supercell of 50 atoms whose images lie 10.9 Å apart. There, at one mean-value k-point, away from Γ, VASP relaxed eleven defect structures with PBEsol, and then, with r²SCAN, the best at each charge that the defect held. A relaxation stops, often at its first step in the second functional, once it is predicted to gain under 4 meV more in the first or 8 meV in the second, and that gain is counted. One that runs out of steps may have up to 50 meV left. The size correction (after Kumagai and Oba) uses a static permittivity of 15 to 22 by axis.", "Only the nearest neighbours are listed, so longer bonds may be left out.", "The remaining notes are on the crystal's structure and ground state.", "The gap in r²SCAN is typically 20 to 30% too narrow, by our tests."], "caution": "Some of these results are doubtful; see the notes after them.", "values": {"host_band_gap_eV": 2.13, "stable_charges": [1, 0], "transition_levels": [{"charges": "+1/0", "above_valence_band_eV": 2.11, "below_conduction_band_eV": 0.02, "kind": "shallow donor"}], "formation_energy_with_fermi_level_at_valence_band_top_eV": {"+1": -0.38, "0": 1.72}, "formation_energy_with_fermi_level_in_mid_gap_eV": 0.68, "growth_for_these_energies": {"favours_the_defect": "most", "chemical_potentials_from_elements_at_0_K_eV": {"F": -4.8, "Se": -1.54}, "in_equilibrium_with": ["the phases into which the crystal would decompose, in its place", "solid Sc₂S₃ from the Materials Project", "solid Sc₂Se₃ from the Materials Project", "solid ScF₃ from the Materials Project", "solid Sc₃S₄ (structure by analogy)"]}}, "structure": {"cell": {"a": 3.765, "b": 5.112, "c": 11.86}, "sites": [["Sc", "4i", 0, 0, 0.1631], ["Se", "2b", 0, 0.5, 0.5], ["S", "4j", 0.5, 0, 0.3098]], "relaxed_in": "r²SCAN", "starting_structure": "a calculated one, made by putting other elements into a structure from the Materials Project or the Crystallography Open Database and relaxing it with the learned potential PET-OMat"}, "ground_state": {"method": "r²SCAN", "program": "our DFT code", "energy_above_hull_meV_per_atom": 13, "magnetic_order": "none"}, "notes_on_the_results": {"notes": ["Aligned by the mean electrostatic potential, HSE06's valence-band top lies 0.27 eV below r²SCAN's, and its conduction-band bottom 0.28 eV above r²SCAN's, whose gap is 1.59 eV with the supercell's settings. Unless it is said below, a deep level stays put while those edges move, so its depth changes by that edge's shift.", "The level (+1/0) is shallow: no deeper state of its electron was found by a search that began in PBEsol, and a hydrogen-like model with a calculated band mass of 0.5 free-electron masses binds it by roughly 0.021 eV.", "At a charge of +1, it has 2 Sc at 2.10 Å, where Se had 4 Sc at 2.70 Å (of which 2 Sc are now 3.56 Å away), and lies 0.8 Å off the site.", "These energies put the crystal 13 meV per atom above its competing phases of other formulas, which is within the functional's error, so it is taken as level with them, which narrows the chemical potentials' range or fixes them.", "At a charge of −1 the extra electrons spread widely from each of the search's usual starting structures that settled in PBEsol, whose conduction band lies too low. So four distorted starting structures were relaxed again at a k-point where that band lies 0.20 eV higher. None gave a settled structure with those electrons localised in the gap. A DX centre isn't ruled out.", "F₂ is taken as no richer than at 1000 K and 1 bar, and all else is at 0 K. With the Fermi level less than 0.38 eV above the valence-band top its energy is below zero, so it would form until it had pushed the Fermi level back."]}, "run_times": {"this_property": ["Our DFT code, r²SCAN single point (5 atoms, 72 k-points): 5 s on 4 vCPUs (AMD EPYC).", "Our DFT code, HSE06 single point with band energies (5 atoms, 72 k-points, bands at 3 k-points): 80 s on 16 vCPUs (AMD EPYC).", "Our DFT code, r²SCAN single point with band energies (5 atoms, 243 k-points, bands at 4 k-points): 9 s on 4 vCPUs (AMD EPYC).", "Our DFT code, r²SCAN DFPT Γ-point phonons, permittivity and Born charges with their ground state (5 atoms, 144 k-points, further k-points of its own for the field's response): 17 s on 16 vCPUs (AMD EPYC).", "pydefect, finite-size charge corrections, 9 runs: 2 to 3 s each on 4 vCPUs, summing to 21 s.", "Its runs, timed or not, include those on the perfect crystal, and any on an element, but not those behind its hull of competing phases."]}}